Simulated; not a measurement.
{"formula": "BaCa2(AsO4)2", "space_group": "R-3", "property": "spin–orbit splittings at the band edges", "method": {"name": "r²SCAN with spin–orbit coupling", "program": "dft", "known_error": "In our tests on 11 semiconductors with no atom heavier than tellurium, r²SCAN's split-off energies were typically 5% under the measured ones (in Carrier and Wei, arXiv:cond-mat/0403409), while its gaps are usually too narrow, and its spin splittings have had only one test against measurement (Sakano et al., arXiv:1205.3005)."}, "notes": ["The bands, and so the gap, were made self-consistent with spin–orbit coupling, with no atom moved.", "The crystal has an inversion, which with time reversal keeps every level twofold, so no band's spins are split.", "Coordinates of k are in the reciprocal axes of the conventional cell.", "The remaining notes are on the crystal's structure and ground state.", "The gap in r²SCAN is typically 20 to 30% too narrow, by our tests."], "values": {"r²SCAN_gap_without_the_coupling_eV": 4.84, "r²SCAN_gap_with_the_coupling_eV": 4.83, "valence_top_at": "zone-boundary point k = (0, 0, 1.5)", "conduction_bottom_at": "Γ", "valence_spin_splitting_meV": 0, "valence_spin_splitting_coefficient_α_eV_Å": 0, "conduction_spin_splitting_meV": 0, "conduction_spin_splitting_coefficient_α_eV_Å": 0}, "structure": {"cell": {"a": 5.529, "c": 19.916}, "sites": [["Ba", "3a", 0, 0, 0], ["Ca", "6c", 0, 0, 0.2009], ["As", "6c", 0, 0, 0.4111], ["O", "6c", 0, 0, 0.3266], ["O", "18f", 0.0118, 0.4243, 0.227]], "relaxed_in": "r²SCAN", "starting_structure": "a calculated one, made by putting other elements into a structure from the Materials Project or the Crystallography Open Database and relaxing it with the learned potential PET-OMat"}, "ground_state": {"method": "r²SCAN", "program": "dft", "energy_above_hull_meV_per_atom": 19, "magnetic_order": "none"}, "notes_on_the_results": {"notes": ["Without the coupling, neither edge is a threefold level that lies clear of the other bands, so no split-off energy is given."]}, "run_times": {"this_property": ["r²SCAN+SOC single point with band energies (13 atoms, 4×4×4 k-mesh, with a search for the band edges over many further k-points): 11 s on 16 vCPUs (AMD EPYC)."]}}